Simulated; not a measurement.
{"material": "amorphous Hf₅₅Si₄₅ oxynitride with 8% N", "family": "amorphous high-κ oxides", "design": {"base": "Hf", "second": "Si", "second_percent": 45, "third": null, "third_percent": 0, "fourth": null, "fourth_percent": 0, "nitrogen": 8}, "nominal_atomic_percent": {"Hf": 18.82, "N": 5.26, "O": 60.53, "Si": 15.39}, "method": "One cell of this glass, which learned potentials quenched from the melt and DFT then relaxed. One cell's values scatter about the glass's. Springs kept the hot anions from pairing. So fast a quench leaves more disorder than a real glass has, and the composition may really crystallise or unmix. VASP then calculated the cells in r²SCAN+rVV10 at one k-point, without spin. A cell counts as relaxed if no force is over 0.15 eV/Å. A learned potential proposes how the ions follow a strain or a field, and directions in which it slides are pinned. That can leave one cell's modulus a fifth too high. The moduli are Voigt's averages, an upper bound. Neighbours are counted within 1.32 times the cation's usual distance to its three nearest anions, and their means are over the cations. The mean bond length averages each kind of bond's median. The formation energy is from the elements' crystals and molecules, whose runs had their own cutoff and k-meshes, with no correction. The electrons' responses are plain r²SCAN's. The spectrum is of independent electrons on a finer mesh, with the empty bands raised by HSE06's shift. Tauc's line is fitted where α is 30,000 to 200,000 per cm, and no gap is given where it ends well below the cells' lowest transitions. The index is at 633 nm, from ε∞ in a finite field, with that spectrum's dispersion.", "check_against_measurements": {"summary": "Against measurements on dense films and bulk glasses of oxides and oxynitrides, this method's mean error, and its root-mean-square error in a change, were: density 1% low and 5% (45 cases); Young's modulus 18% low and 21% (29 cases); index 1% high and 3% (34 cases); dielectric constant κ 3% low and 37% (76 cases); Tauc gap 13% low and 23% (31 cases, and 1 with no value). Over amorphous materials of all sorts, they were 1% high and 2% for 50 bond lengths, and 1% high and 13% for 53 coordination numbers. No formation energy or thermal conductivity was compared.", "properties": {"density": {"bar": "met", "least_change_taken_as_resolved": "12%"}, "Young's modulus": {"bar": "missed, with an error in a change of 21% (23% among films), against a bar of 11% and 64% for predicting no change", "least_change_taken_as_resolved": "26%"}, "refractive index": {"bar": "missed, with an error in a change of 4.1% among films, against a bar of 3.5% and 19% for predicting no change", "least_change_taken_as_resolved": "7%"}, "dielectric constant κ": {"bar": "missed, with an error in a change of 37% (45% among films), against a bar of 15% and 90% for predicting no change", "least_change_taken_as_resolved": "57%"}, "Tauc gap": {"bar": "missed, with an error in a change of 23%, against a bar of 9% and 39% for predicting no change", "least_change_taken_as_resolved": "26%"}, "mean bond length": {"bar": "missed, with an error in a change of 2.7% among films, against a bar of 2% and 22% for predicting no change", "least_change_taken_as_resolved": "4%"}, "mean coordination number": {"bar": "missed, with an error in a change of 13% (15% among films), against a bar of 10% and 69% for predicting no change", "least_change_taken_as_resolved": "17%"}}}, "atoms_in_the_cell": {"Hf": 18, "N": 4, "O": 60, "Si": 15}, "density_g_per_cm3": 6.415, "youngs_modulus_gpa": 128.062, "mean_coordination": 5.242, "mean_bond_length_angstrom": 1.947, "formation_energy_ev_per_atom": -3.217, "static_dielectric_constant": 12.542, "refractive_index": 1.885, "tauc_gap_ev": 5.433, "bulk_modulus_gpa": 96.671, "shear_modulus_gpa": 50.055, "electronic_dielectric_constant": 3.467, "hse06_gap_between_levels_at_gamma_ev": 5.221, "failures": [], "structure_from_the_learned_potential": {"cubic_cell_side_angstrom": 10.652, "positions_angstrom": {"Hf": [[7.217, 9.682, 3.603], [5.223, 8.249, 0.673], [6.811, 3.226, 4.141], [8.566, 6.027, 3.729], [5.266, 6.249, 8.668], [3.049, 0.313, 6.496], [7.679, 9.282, 9.384], [2.307, 8.28, 8.358], [9.111, 8.195, 1.299], [0.159, 3.773, 3.404], [1.6, 0.963, 3.366], [1.9, 6.504, 3.408], [5.815, 9.062, 6.776], [4.011, 9.569, 3.709], [3.918, 2.515, 1.726], [7.431, 3.961, 8.909], [1.619, 0.485, 10.192], [4.716, 0.829, 9.463]], "N": [[2.051, 10.108, 4.741], [2.013, 4.164, 6.898], [0.925, 6.696, 8.068], [8.09, 8.496, 7.394]], "O": [[5.522, 4.253, 7.857], [7.198, 8.444, 0.58], [2.946, 8.497, 2.205], [5.746, 8.21, 4.574], [9.986, 9.526, 5.392], [6.023, 10.468, 8.165], [10.475, 4.321, 8.157], [8.601, 3.981, 3.561], [2.398, 4.895, 9.564], [10.579, 5.781, 3.562], [4.305, 3.825, 5.557], [8.203, 8.0, 3.258], [10.517, 1.157, 9.703], [5.283, 3.012, 3.042], [2.363, 2.056, 5.21], [8.751, 6.148, 1.573], [10.245, 6.006, 10.242], [6.539, 2.748, 6.03], [10.462, 3.547, 5.435], [8.617, 5.952, 8.15], [4.72, 10.482, 5.422], [4.361, 9.838, 10.475], [6.358, 2.462, 9.684], [1.269, 9.401, 7.068], [9.464, 8.811, 10.133], [0.424, 8.057, 1.974], [9.183, 0.056, 7.702], [2.165, 5.972, 1.485], [2.07, 4.563, 4.197], [4.033, 4.264, 0.83], [6.462, 5.525, 4.114], [10.231, 1.647, 3.113], [8.624, 2.518, 8.137], [3.79, 6.643, 4.191], [6.296, 6.777, 6.923], [5.46, 1.347, 0.871], [3.519, 0.644, 2.846], [0.426, 1.901, 7.349], [1.215, 7.621, 4.94], [8.084, 2.107, 1.396], [7.441, 10.07, 5.599], [1.756, 8.933, 10.324], [8.688, 6.479, 5.635], [7.604, 1.253, 3.719], [8.589, 4.043, 10.446], [7.587, 0.342, 10.295], [5.416, 6.989, 2.213], [8.766, 10.238, 2.245], [10.513, 4.087, 1.478], [5.607, 9.691, 2.456], [1.3, 10.512, 1.533], [6.493, 5.463, 9.868], [3.376, 6.479, 7.749], [2.765, 0.128, 8.57], [1.965, 2.708, 2.521], [3.83, 8.951, 7.16], [5.909, 8.104, 9.116], [3.978, 6.776, 10.368], [4.304, 1.867, 7.426], [3.067, 1.751, 10.555]], "Si": [[3.105, 5.449, 0.299], [9.514, 4.997, 0.654], [9.789, 1.461, 8.28], [5.151, 3.115, 6.767], [0.919, 9.07, 5.49], [10.229, 5.859, 8.641], [0.431, 3.478, 6.896], [8.791, 9.725, 6.48], [2.71, 3.685, 5.415], [5.359, 6.719, 3.792], [7.938, 6.889, 6.962], [8.765, 1.199, 2.56], [2.137, 5.439, 8.034], [1.63, 8.887, 1.327], [6.967, 1.632, 0.325]]}}, "structure_relaxed_by_dft": {"cubic_cell_side_angstrom": 10.638, "positions_angstrom": {"Hf": [[7.203, 9.675, 3.604], [5.211, 8.238, 0.689], [6.812, 3.22, 4.138], [8.555, 6.012, 3.719], [5.252, 6.248, 8.65], [3.046, 0.32, 6.487], [7.669, 9.277, 9.363], [2.319, 8.293, 8.355], [9.086, 8.183, 1.294], [0.187, 3.762, 3.389], [1.609, 0.954, 3.378], [1.874, 6.524, 3.393], [5.805, 9.043, 6.768], [4.001, 9.508, 3.72], [3.914, 2.482, 1.733], [7.408, 3.97, 8.899], [1.615, 0.507, 10.181], [4.721, 0.823, 9.44]], "N": [[2.057, 10.076, 4.747], [2.016, 4.162, 6.882], [0.93, 6.698, 8.064], [8.099, 8.476, 7.377]], "O": [[5.512, 4.255, 7.846], [7.183, 8.437, 0.565], [2.932, 8.479, 2.194], [5.761, 8.205, 4.58], [9.962, 9.547, 5.381], [6.022, 10.461, 8.15], [10.471, 4.32, 8.152], [8.59, 3.97, 3.547], [2.414, 4.881, 9.541], [10.563, 5.769, 3.542], [4.312, 3.829, 5.543], [8.193, 7.988, 3.26], [10.489, 1.169, 9.701], [5.288, 2.974, 3.042], [2.371, 2.059, 5.194], [8.734, 6.134, 1.577], [10.231, 5.996, 10.237], [6.549, 2.736, 6.034], [10.456, 3.536, 5.417], [8.602, 5.941, 8.151], [4.709, 10.466, 5.405], [4.352, 9.81, 10.444], [6.339, 2.465, 9.676], [1.248, 9.385, 7.071], [9.455, 8.795, 10.113], [0.416, 8.048, 1.979], [9.147, 0.064, 7.706], [2.148, 5.964, 1.478], [2.089, 4.583, 4.177], [4.025, 4.245, 0.849], [6.444, 5.51, 4.132], [10.229, 1.636, 3.105], [8.609, 2.536, 8.122], [3.768, 6.73, 4.198], [6.295, 6.753, 6.9], [5.455, 1.318, 0.873], [3.512, 0.61, 2.838], [0.424, 1.893, 7.336], [1.17, 7.607, 4.939], [8.072, 2.109, 1.404], [7.413, 10.069, 5.604], [1.752, 8.933, 10.306], [8.698, 6.44, 5.633], [7.604, 1.239, 3.718], [8.558, 4.034, 10.44], [7.586, 0.352, 10.277], [5.412, 6.966, 2.222], [8.757, 10.214, 2.228], [10.507, 4.068, 1.467], [5.595, 9.65, 2.449], [1.291, 10.505, 1.529], [6.479, 5.478, 9.87], [3.374, 6.488, 7.734], [2.762, 0.112, 8.558], [1.974, 2.702, 2.533], [3.82, 8.945, 7.13], [5.904, 8.105, 9.06], [3.976, 6.762, 10.366], [4.297, 1.866, 7.413], [3.076, 1.749, 10.538]], "Si": [[3.102, 5.432, 0.303], [9.498, 4.983, 0.656], [9.767, 1.469, 8.274], [5.151, 3.112, 6.754], [0.904, 9.062, 5.49], [10.221, 5.86, 8.632], [0.431, 3.477, 6.885], [8.767, 9.728, 6.471], [2.712, 3.693, 5.396], [5.351, 6.714, 3.807], [7.935, 6.869, 6.948], [8.764, 1.189, 2.554], [2.136, 5.441, 8.015], [1.616, 8.884, 1.317], [6.956, 1.633, 0.33]]}}, "run_times": ["melt and quench on the learned potential PET-MAD-S 1.6 (with VASP's single points, to correct its pressure), 6 runs (97 to 105 atoms): 4,619 to 5,558 s each on 4 vCPUs (AMD EPYC).", "r²SCAN+rVV10 relaxation in VASP, 6 runs (97 to 105 atoms): 255 to 1,857 s each on 16 vCPUs (AMD EPYC, Intel Xeon).", "r²SCAN response to a field in VASP, 4 runs (97 to 105 atoms): 588 to 2,606 s each on 16 vCPUs (AMD EPYC, Intel Xeon).", "r²SCAN response to a field in VASP (again, by damped steps, as the Born charges had missed their sum rule) (102 atoms): 1,831 s on 16 vCPUs (Intel Xeon).", "r²SCAN+rVV10 force constants in VASP, 4 runs (97 to 105 atoms): 350 to 653 s each on 16 vCPUs (AMD EPYC).", "r²SCAN+rVV10 elastic constants in VASP, 6 runs (97 to 105 atoms): 592 to 1,677 s each on 16 vCPUs (AMD EPYC, Intel Xeon).", "HSE06 levels in VASP, 4 runs (97 to 105 atoms): 115 to 307 s each on 16 vCPUs (AMD EPYC, Intel Xeon).", "r²SCAN optical spectrum in VASP, 4 runs (97 to 105 atoms): 279 to 493 s each on 16 vCPUs (AMD EPYC)."]}